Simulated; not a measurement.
{"formula": "Fe3Co", "space_group": "P-1", "property": "magnetic ground state among collinear orders", "method": {"name": "r²SCAN", "program": "dft", "known_error": "On metals of V to Ni other than oxides and halides in our tests, it told rightly whether a magnet has a net moment or is an antiferromagnet in 82 of 96, made strong magnets' net moments 14% too large on average, and gave moments to 13 of 22 that have no magnetic order. Its competing phases and elements may have used one too. Put on one zero, their energies agreed within 0.13 meV per atom in nine of ten, but about one magnetic run in fifty ended in another state."}, "notes": ["The moments are spins alone, and a site's is that within a sphere whose radius is about 0.4 of its atom's shortest bond.", "A label such as Fe1 counts that element's sites, in the structure's order.", "Moments that are too large can reverse the polarisation's sign, as they do in iron.", "r²SCAN puts the magnetic metals Cr, Fe and Co too low in energy beside many of their compounds, so one that has been made can seem unstable, most of all where that element is among its competing phases.", "In our tests r²SCAN made most magnetic metals' net moments too large, a few by over half. A weak moment can be several times too large, and even a large one may not be real."], "caution": "Some of these results are doubtful; see the notes after them.", "values": {"magnetic_order": "ferromagnetic", "kind_of_order_is_decided_in_this_method": true, "net_moment_μB_per_formula_unit": 9.79, "magnetisation_T": 2.49, "site_moments_μB": {"Fe1": 2.85, "Fe2": 2.72, "Fe3": 2.84, "Co": 1.95}, "spin_polarisation_at_fermi_level_percent": -20, "list_of_orders": [{"order": "parallel spins", "energy_meV_per_magnetic_atom": 0}, {"order": "spins opposed in none of the Co–Fe2 pairs at 2.44 Å, none of the Fe2–Fe2 pairs at 2.44 Å, 1/3 of the Co–Fe1 pairs at 2.45 Å, 1/3 of the Co–Fe3 pairs at 2.46 Å and all of the Co–Co pairs at 2.46 Å", "energy_meV_per_magnetic_atom": 207}, {"order": "spins opposed in none of the Co–Fe2 pairs at 2.44 Å, all of the Fe2–Fe2 pairs at 2.44 Å, 1/3 of the Co–Fe1 pairs at 2.45 Å, none of the Co–Fe3 pairs at 2.46 Å and none of the Co–Co pairs at 2.46 Å", "energy_meV_per_magnetic_atom": 211}, {"order": "spins opposed in all of the Co–Fe2 pairs at 2.44 Å, all of the Fe2–Fe2 pairs at 2.44 Å, none of the Co–Fe1 pairs at 2.45 Å, none of the Co–Fe3 pairs at 2.46 Å and all of the Co–Co pairs at 2.46 Å", "energy_meV_per_magnetic_atom": 226}, {"order": "Co opposed to Fe (spins opposed in all of the Co–Fe2 pairs at 2.44 Å, none of the Fe2–Fe2 pairs at 2.44 Å, all of the Co–Fe1 pairs at 2.45 Å, all of the Co–Fe3 pairs at 2.46 Å and none of the Co–Co pairs at 2.46 Å) (1.2 μB on Co)", "energy_meV_per_magnetic_atom": 379}]}, "measured": ["Measured on Fe3Co (phase not stated): saturation magnetisation 2.504 T (298 K).", "Measured on Fe3Co (phase not stated): saturation moment per atom 2.5 μB (approximate peak value of Fe-Co alloys near this composition).", "Measured on Fe0.75Co0.25 (alloy, Im-3m): saturation moment per atom 2.45 μB (magnetization)."], "structure": {"cell": {"a": 4.724, "b": 4.719, "c": 4.909, "alpha": 99.88, "beta": 99.96, "gamma": 117.31}, "sites": [["Fe", "2i", 0.0004, 0.2555, 0.1262], ["Fe", "2i", 0.4928, 0.2492, 0.8737], ["Fe", "2i", 0.4974, 0.751, 0.6255], ["Co", "2i", 0.0007, 0.7511, 0.3743]], "relaxed_in": "r²SCAN", "starting_structure": "a calculated one from the Alexandria database"}, "ground_state": {"method": "r²SCAN", "program": "dft", "energy_above_hull_meV_per_atom": 16}, "notes_on_the_results": {"notes": ["By their coarse meshes of k-points, the list's energies can be several meV off.", "The polarisation is averaged over about 0.1 eV, and is negative since it favours the minority spin.", "Another structure of this formula, one from the Materials Project in space group P4/mmm, lies 10 meV per atom below the crystal.", "This is the lowest state found from 41 collinear starts. The list's distances and energies, per Fe or Co atom, are from rougher runs with fewer k-points, on the structure relaxed from parallel spins. With the two compared states relaxed and with the full k-points, the best other state lies 197 meV per Fe or Co atom higher. The list leaves out further states, from +227 up."]}}